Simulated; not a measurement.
{"formula": "La6SnP2Te3", "space_group": "C2/m", "property": "Mössbauer parameters", "of": {"nucleus": "119Sn"}, "method": {"name": "r²SCAN+rVV10", "program": "dft", "known_error": "In our tests its isomer shifts missed 27 measured ones by 0.12 mm/s on average, and its splittings were typically a quarter off, and too large for tin(II)."}, "notes": ["The parameters are for atoms at rest. Velocities are for the γ ray of 23.87 keV. The splitting has the sign of eQVzz, for the excited level's tabulated quadrupole moment Q of −132 mb (Stone, IAEA, INDC(NDS)-0833, 2021).", "The isomer shift is against CaSnO₃ or SnO₂, from the density at the nucleus by a straight line that is fitted to the measured shifts of 27 sites. How well it ranks similar crystals hasn't been tested.", "Spin–orbit coupling is left out, which can move the gradients at and beside Sn and Te. In our tests it moved some heavy elements' by next to nothing, and Bi's in Bi₂Se₃ by over half."], "values": {"sites": {"Sn": {"isomer_shift_mm_per_s": 2.01, "quadrupole_splitting_mm_per_s": -0.14, "Vzz_1e21_V_per_m2": 1.67, "asymmetry": 0.36, "Vzz_axis": "at 59° to its shortest bond (to La)"}}}, "structure": {"cell": {"a": 19.666, "b": 4.45, "c": 9.065, "beta": 104.6}, "sites": [["La", "4i", 0.1663, 0, 0.106], ["La", "4i", 0.1742, 0, 0.5657], ["La", "4i", 0.4909, 0, 0.7506], ["Sn", "2a", 0, 0, 0], ["P", "4i", 0.3307, 0, 0.6631], ["Te", "2c", 0, 0, 0.5], ["Te", "4i", 0.3356, 0, 0.1688]], "relaxed_in": "r²SCAN+rVV10", "starting_structure": "a calculated one from the Alexandria database"}, "ground_state": {"method": "r²SCAN+rVV10", "program": "dft", "energy_above_hull_meV_per_atom": 21, "magnetic_order": "none"}, "notes_on_the_results": {"notes": ["At Sn, a coarser mesh of k-points changes the quadrupole splitting by 0.02 mm/s.", "By Löwdin's projections, Sn's valence shell holds 1.37 s and 3.22 p electrons, of which the p orbital along the axis of Vzz holds 1.09 electrons, and the two across it 1.07 each on average. These counts move charge from anions to cations, so they compare only between sites with like neighbours, and to about 0.03 electron. In our tests an imbalance of under 0.2 electron followed the gradient poorly. In a few test crystals an s electron was worth about +3.6 mm/s of shift, and a p electron −0.4."]}, "run_times": {"this_property": ["r²SCAN+rVV10 single point with electric field gradients, 2 runs (12 atoms): 21 s (270 k-points) and 27 s (525 k-points) on 16 vCPUs (AMD EPYC).", "r²SCAN+rVV10 single point (12 atoms, 270 k-points): 33 s on 16 vCPUs (AMD EPYC).", "Together these used 22 vCPU-minutes."]}}